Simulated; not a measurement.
{"formula": "LaIrH6", "space_group": "R-3m", "property": "relaxed structure and formation energy", "method": {"name": "r²SCAN", "program": "dft", "known_error": "On compounds other than oxides and halides in our tests, it missed measured formation enthalpies by 0.06 eV per atom and volumes by 1.6% on average. Its competing phases and elements may have used any of our builds. Put on one zero, their energies agreed within 0.13 meV per atom in nine of ten, but about one magnetic run in fifty ended in another state."}, "notes": ["A learned potential took the relaxation's first steps, and DFT finished it. No distortion of lower symmetry was looked for, except any that an order of spins or orbitals brings, so the crystal may be unstable against one.", "The values with spin–orbit coupling rest on a further run, with no atom moved. All the others leave it out.", "The hull is built from a list of measured and predicted phases of these elements, in the same method. Most of those were relaxed by a learned potential and then loosely by DFT, which in a few left the potential's cell as it was.", "In our tests the cohesive energies of 22 transition metals missed by 0.4 eV per atom on average, and a compound carries its elements' errors in proportion.", "The formation energy leaves out zero-point energy, which matters with so much hydrogen.", "The formation energy is relative to double hcp La, fcc Ir and H₂ molecules.", "The gap in r²SCAN is typically 20 to 30% too narrow, by our tests.", "With spin–orbit coupling a gap in r²SCAN is usually too narrow, so it needn't be nearer the real one than the gap without."], "values": {"formation_energy_eV_per_atom": -0.509, "energy_above_hull_meV_per_atom": 102, "cohesive_energy_eV_per_atom": 3.64, "band_gap_eV": 2.62, "gap_is_direct": false, "least_direct_gap_eV": 2.75, "density_g_per_cm3": 7.22, "volume_Å3_per_atom": 9.7, "magnetic_order": "none", "formation_energy_with_spin_orbit_eV_per_atom": -0.51, "band_gap_with_spin_orbit_eV": 2.28, "least_direct_gap_with_spin_orbit_eV": 2.63, "dimensions_of_bonding": 3, "is_polar": false, "nearest_neighbours_Å": {"Ir–H": 1.66, "La–H": 2.45}, "neighbours": {"La": "12 H (6 at 2.45 and 6 at 2.51 Å) and 2 Ir at 3.13 Å (Ir–La–Ir 180°)", "Ir": "6 H at 1.66 Å and 2 La at 3.13 Å (La–Ir–La 180°) [IrH₆ octahedron]", "H": "1 Ir at 1.66 Å and 2 La at 2.45 and 2.51 Å"}, "lowest_mixture_of_other_formulas": [{"formula": "LaIrH5", "space_group": "Immm", "share_of_atoms": 0.875, "formation_energy_eV_per_atom": -0.596, "structure_is_from": "Alexandria"}, {"formula": "H2", "share_of_atoms": 0.125}], "energy_above_that_mixture_meV_per_atom": 12}, "structure": {"cell": {"a": 6.554, "c": 6.257}, "sites": [["La", "3a", 0, 0, 0], ["Ir", "3b", 0, 0, 0.5], ["H", "18h", 0.1171, 0.8829, 0.6599]], "relaxed_in": "r²SCAN", "before_relaxation": {"source": "a calculated one, made by putting other elements into a structure from the Materials Project or the Crystallography Open Database and relaxing it with the learned potential PET-OMat", "space_group": "R-3m", "cell": {"a": 6.583, "c": 6.26}, "sites": [["La", "3a", 0, 0, 0], ["Ir", "3b", 0, 0, 0.5], ["H", "18h", 0.1169, 0.8831, 0.6622]]}}, "notes_on_the_results": {"notes": ["Through its 12 H, La shares faces with 2 Ir, edges with 6 La, and corners with 6 Ir. Through its 6 H, Ir shares faces with 2 La, and corners with 6 La.", "The crystal lies 102 meV per atom above another structure of this formula, one from Alexandria in space group R-3m too but with its atoms arranged differently. That structure has a formation energy of −0.611 eV per atom and 9.4 Å³ per atom, and is listed with 8 atoms in its primitive cell. On its own mesh of k-points, that structure's gap is 3.1 eV in r²SCAN.", "No moments survive from a start with parallel spins.", "The band gap is indirect, from a point near k = (0.07, 0.93, 0.08) to Γ. The least direct gap lies at a point near k = (0.4, 0.4, 0). Here k is in the reciprocal axes of the conventional cell."]}, "run_times": {"relaxation_and_ground_state": ["r²SCAN single point, 3 runs (8 atoms): from 5 s (100 k-points) to 6 s (540 k-points) on 4 vCPUs (Intel Xeon), summing to 17 s.", "r²SCAN relaxation (8 atoms, 128 k-points, 5 steps): 7 s on 4 vCPUs (Intel Xeon).", "r²SCAN single point with band energies, 2 runs (8 atoms, 128 k-points): 5 s (bands at 20 k-points) and 6 s (bands at 95 k-points) on 4 vCPUs (Intel Xeon).", "r²SCAN+SOC single point with band energies (8 atoms, 100 k-points, bands at 10 k-points): 8 s on 4 vCPUs (Intel Xeon).", "r²SCAN+SOC single point with band energies (8 atoms, 100 k-points, with a search for the band edges over many further k-points): 15 s on 16 vCPUs (Intel Xeon).", "Together these used 6.9 vCPU-minutes."]}}